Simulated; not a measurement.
{"formula": "Ag3AlTe3", "space_group": "P2_1/c", "property": "electric field gradients and quadrupole couplings", "method": {"name": "r²SCAN+rVV10", "program": "dft", "known_error": "In our tests on 74 crystals, 83 quadrupole couplings of various elements lay typically 10% from the measured ones, and within 25% four times in five, though small ones can be far off."}, "notes": ["The gradients are for atoms at rest. Vzz is the tensor's principal value of largest size. A coupling is the size of eQVzz/h, for the isotope's tabulated quadrupole moment Q (Stone, IAEA, INDC(NDS)-0833, 2021). A site's number counts its element's sites in the structure's order.", "Spin–orbit coupling is left out, which can move the gradients at and beside Te. In our tests it moved some heavy elements' by next to nothing, and Bi's in Bi₂Se₃ by over half.", "The remaining notes are on the crystal's structure and ground state.", "r²SCAN+rVV10 puts Cu's and Ag's filled d levels too high, so such a compound's gap is typically 0.6 to 1.1 eV too narrow, and can close."], "caution": "Some of these results are doubtful; see the notes after them.", "structure": {"cell": {"a": 7.274, "b": 8.186, "c": 13.581, "beta": 97.05}, "sites": [["Ag", "4e", -0.0019, 0.2228, 0.4184], ["Ag", "4e", 0.0747, 0.0519, 0.7447], ["Ag", "4e", 0.2214, 0.5745, 0.9113], ["Al", "4e", 0.3619, 0.0808, 0.0826], ["Te", "4e", 0.2516, 0.1168, 0.579], ["Te", "4e", 0.2778, 0.631, 0.7118], ["Te", "4e", 0.2736, 0.5773, 0.4148]], "relaxed_in": "r²SCAN+rVV10", "starting_structure": "a calculated one from the Alexandria database"}, "values": {"sites": {"Ag1": {"Vzz_1e21_V_per_m2": -13.0, "asymmetry": 0.16}, "Ag2": {"Vzz_1e21_V_per_m2": 13.1, "asymmetry": 0.02}, "Ag3": {"Vzz_1e21_V_per_m2": 6.8, "asymmetry": 0.99}, "Al": {"Vzz_1e21_V_per_m2": -1.14, "asymmetry": 0.46, "Vzz_axis": "at 20° to its shortest bond (to Te)", "isotope": "27Al", "quadrupole_coupling_size_MHz": 4.03, "highest_NQR_line_MHz": 1.16}, "Te1": {"Vzz_1e21_V_per_m2": -19.9, "asymmetry": 0.38}, "Te2": {"Vzz_1e21_V_per_m2": 15.7, "asymmetry": 0.83}, "Te3": {"Vzz_1e21_V_per_m2": -10.4, "asymmetry": 0.3}}}, "ground_state": {"method": "r²SCAN+rVV10", "program": "dft", "energy_above_hull_meV_per_atom": 98, "magnetic_order": "none"}, "notes_on_the_results": {"notes": ["By Löwdin's projections, Al's p orbital along the axis of Vzz holds 0.65 electrons, and the two across it 0.60 each on average. These counts move charge from anions to cations, so they compare only between sites with like neighbours, and to about 0.03 electron. In our tests an imbalance of under 0.2 electron followed the gradient poorly.", "Where the asymmetry is near 1, Vzz's sign and axis say little.", "The remaining notes are on the crystal's structure and ground state.", "The crystal's relaxation moved far from the starting structure."]}, "run_times": {"this_property": ["r²SCAN+rVV10 single point with electric field gradients (28 atoms, 48 k-points): 38 s on 16 vCPUs (Intel Xeon).", "r²SCAN+rVV10 single point (28 atoms, 48 k-points): 68 s on 16 vCPUs (Intel Xeon).", "Together these used 28 vCPU-minutes."]}}